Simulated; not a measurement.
{"formula": "Bi3TaO7", "space_group": "P-1", "property": "doping limits", "method": {"name": "r²SCAN supercells of the charged native defects, at one k-point, corrected for their size, and set against HSE06's band edges", "program": "VASP 6.6.1, with our DFT code for the band edges and the permittivity, and pydefect 0.10.1 for the correction", "known_error": "Where two crystals' limits differed by 0.75 eV or more, the one with the lower value had reached the higher measured carrier density in 26 of 26 p-type pairs, mostly against three oxides, and 36 of 47 n-type ones, and in wide gaps the limits can be too hopeful by 0.7 eV or more."}, "notes": ["The limits are from vacancies of Bi, Ta and O; interstitial Bi, Ta and O; the antisites O on Ta, O on Bi, Ta on O, Ta on Bi, Bi on O and Bi on Ta. Of the sites of O, only three were calculated. Net charges are in brackets, with any spin. With its electrons paired, each is taken at its usual charges, or, if it has none, at growing charges of both signs, up to one that is too great for it, and beyond 4 only as far as its ions' full charges lead. Unpaired electrons are tried where one of those states has a level for them. A listed state needn't be the defect's stable one anywhere in the gap, and at a high charge may include carriers that the host traps beside it. The supercell has 66 atoms, and its images lie 10.0 Å apart. There, at one mean-value k-point, away from Γ, VASP relaxed 168 defect structures with PBEsol, and then, with r²SCAN, each defect's best at each charge that it held. A relaxation stops, often at its first step in the second functional, once it is predicted to gain under 4 meV more in the first or 8 meV in the second, and that gain is counted. One that runs out of steps may have up to 50 meV left. The size correction (after Kumagai and Oba) uses a static permittivity of 40 to 120 by axis.", "A limit is the Fermi level at which the first of these native defects costs nothing, and says nothing of whether a dopant dissolves or is shallow.", "The remaining notes are on the crystal's structure and ground state.", "With spin–orbit coupling a gap in r²SCAN is usually too narrow, so it needn't be nearer the real one than the gap without."], "caution": "The crystal's structure or ground state is in some doubt; see the notes after the results.", "values": {"host_band_gap_eV": 3.73, "p_type_limit_above_valence_band_eV": null, "n_type_limit_below_conduction_band_eV": null, "growth_for_these_limits": "the best for each doping"}, "structure": {"cell": {"a": 6.668, "b": 6.979, "c": 7.626, "alpha": 73.2, "beta": 88.99, "gamma": 75.71}, "sites": [["Bi", "2i", 0.2596, 0.4903, 0.3798], ["Bi", "2i", 0.267, 0.5361, 0.8718], ["Bi", "2i", 0.4866, 0.0135, 0.7562], ["Ta", "1a", 0, 0, 0], ["Ta", "1b", 0, 0, 0.5], ["O", "2i", 0.0894, 0.9333, 0.7672], ["O", "2i", 0.1055, 0.6987, 0.1249], ["O", "2i", 0.1008, 0.6979, 0.5294], ["O", "2i", 0.2748, 0.0418, 0.4347], ["O", "2i", 0.2743, 0.0522, 0.0319], ["O", "2i", 0.4734, 0.3346, 0.1298], ["O", "2i", 0.4743, 0.3807, 0.689]], "relaxed_in": "r²SCAN", "starting_structure": "a guess, made by putting other elements into another crystal's structure, and relaxing or resizing it with learned potentials"}, "ground_state": {"method": "r²SCAN", "program": "our DFT code", "energy_above_hull_meV_per_atom": 0, "magnetic_order": "none"}, "notes_on_the_results": {"notes": ["Aligned by the mean electrostatic potential, HSE06's valence-band top lies 0.49 eV below r²SCAN's, and its conduction-band bottom 0.25 eV above r²SCAN's, whose gap is 2.98 eV with the supercell's settings. These values leave out spin–orbit coupling, which narrows the ground state's gap by 0.37 eV. HSE06 can make a gap this wide too narrow, and both limits too hopeful. In our tests the limits were up to 0.7 eV too hopeful in main-group oxides and nitrides, and the gaps fell shortest in salts, while those of titanates and a tantalate were about right. The chemical potentials are bounded by the crystal's competing phases, calculated in our DFT code with r²SCAN at 0 K, and by O₂ at 1000 K and 1 bar, with free energies from CODATA and the NIST-JANAF tables. Any lower form of its own formula is ignored.", "p-type limit: not settled, since the atoms didn't settle around one form of Ta on O (7+), which might pin first. The structures that did settle put it at 1.02 eV or more, counted from the valence-band top into the gap. With the Fermi level at that value, the O vacancy (2+) costs nothing. This is with chemical potentials, counted from the elements at 0 K, of −1.56 eV for Bi, −8.70 eV for Ta and −1.10 eV for O, in equilibrium with O₂ gas at 1000 K and 1 bar and solid Bi₂O₃ from the Materials Project.", "In that growth, with the Fermi level at the valence-band top, the formation energies, in the order in which the donors would pin it, are −2.03 eV for the O vacancy (2+), −1.96 eV for Ta on Bi (2+), −3.58 eV for Bi on O (5+), −3.21 eV for interstitial Ta (5+), −3.19 eV for interstitial Bi (5+), −4.08 eV for Ta on O (7+), −1.74 eV for interstitial Bi (3+), −3.05 eV for Ta on O (6+, spin 1/2), −1.48 eV for Ta on O (5+), −1.12 eV for Bi on O (4+, spin 1/2), −0.79 eV for interstitial Ta (4+, spin 1/2), 0.34 eV for Bi on O (3+), 1.28 eV for Ta on O (4+, spin 1/2), 1.10 eV for interstitial Bi (2+, spin 1/2), 0.64 eV for the O vacancy (+, spin 1/2), 3.21 eV for O on Bi (3+, spin 1), 3.91 eV for Ta on O (3+), 2.69 eV for Bi on O (2+, spin 1/2), 3.25 eV for O on Bi (2+, spin 1/2), 5.28 eV for O on Ta (3+), 5.81 eV for O on Ta (2+, spin 1/2), 4.33 eV for O on Bi (+, spin 1), 4.98 eV for Bi on O (+), 6.68 eV for O on Ta (+) and 8.92 eV for Ta on O (+). For Ta on O (2+) there is only a rough estimate from PBEsol, by which it would pin the Fermi level later. Around the O vacancy (2+), its 4 nearest Bi (at first 2.17 to 2.59 Å away) move by 0.1 to 0.4 Å outwards.", "n-type limit: not settled, since the whole cell rearranged around one form of O on Ta (7−), which might pin first. The structures that did settle put it at 1.42 eV or more, counted from the conduction-band bottom into the gap. With the Fermi level at that value, Bi on Ta (2−) costs nothing. This is with chemical potentials, counted from the elements at 0 K, of 0.00 eV for Bi, −5.96 eV for Ta and −2.16 eV for O, in equilibrium with elemental Bi and solid Bi₄Ta₂O₁₁ from the Materials Project.", "In that growth, with the Fermi level at the conduction-band bottom, the formation energies, in the order in which the acceptors would pin it, are −2.83 eV for Bi on Ta (2−), −3.75 eV for the Bi vacancy (3−), −5.63 eV for the Ta vacancy (5−), −7.38 eV for O on Ta (7−), −4.94 eV for O on Bi (5−), −1.79 eV for interstitial O (2−), −2.40 eV for O on Bi (4−, spin 1/2), −2.46 eV for O on Ta (5−), −0.20 eV for Bi on Ta (−, spin 1/2), −0.35 eV for O on Bi (3−), 0.18 eV for O on Ta (4−, spin 1/2), 1.30 eV for Bi on O (3−), 2.67 eV for O on Ta (3−), 0.90 eV for interstitial O (−, spin 1/2), 2.28 eV for O on Bi (2−, spin 1/2), 2.85 eV for Bi on O (2−, spin 1/2), 5.77 eV for Ta on O (3−), 5.47 eV for O on Ta (2−, spin 1/2), 3.41 eV for Bi on O (−), 6.86 eV for Ta on O (2−, spin 1/2), 4.97 eV for O on Bi (−), 7.56 eV for Ta on O (−) and 8.60 eV for O on Ta (−, spin 1). For a lower form of Ta on O (−), a lower form of Ta on O (3−) and a lower form of Bi on O (2−, spin 1/2) there is only a rough estimate from PBEsol, by which each would pin the Fermi level later. Bi on Ta (2−) has 6 O at 2.29 to 2.35 Å, where Ta had 6 O at 1.99 Å.", "Interstitial Bi (4+) is left out, since it doesn't hold that charge here, and takes electrons from the valence band or from distant atoms. Whether a defect holds a charge was tested only in PBEsol or r²SCAN, so a state that is left out might be held with the Fermi level between r²SCAN's band edge and HSE06's. A hole or an electron in a wide orbital that is made of a band's own states is taken to move with that band's edge from r²SCAN to HSE06. The formation energies above include that change, which is 0.49 eV for O on Bi (3+, spin 1).", "The remaining notes are on the crystal's structure and ground state.", "Learned potentials relaxed some other structures of this formula and put them higher, and DFT didn't calculate them, so one may still be lower.", "Without spin–orbit coupling, a wide gap in r²SCAN of an oxide of Bi is typically within about 10% of the measured edge of absorption."]}, "run_times": {"this_property": ["Our DFT code, r²SCAN single point (22 atoms, 36 k-points): 19 s on 4 vCPUs (AMD EPYC).", "Our DFT code, HSE06 single point with band energies (22 atoms, 18 k-points, bands at 5 k-points): 1.8 min on 16 vCPUs (AMD EPYC).", "Our DFT code, r²SCAN single point with band energies (22 atoms, 75 k-points, bands at 4 k-points): 15 s on 16 vCPUs (Intel Xeon).", "Our DFT code, r²SCAN DFPT Γ-point phonons, permittivity and Born charges with their ground state (22 atoms, 36 k-points, further k-points of its own for the field's response): 92 s on 16 vCPUs (AMD EPYC).", "Our DFT code, r²SCAN DFPT Γ-point phonons with their ground state (22 atoms, 120 k-points): 3.4 min on 16 vCPUs (AMD EPYC).", "pydefect, finite-size charge corrections, 219 runs: 2 to 4 s each on 4 vCPUs, summing to 9.5 min.", "Its runs, timed or not, include those on the perfect crystal, and any on an element, but not those behind its hull of competing phases."]}}